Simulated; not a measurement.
{"formula": "PuSb", "space_group": "P4/mmm", "property": "electric field gradients and quadrupole couplings", "method": {"name": "r²SCAN+rVV10", "program": "dft", "known_error": "In our tests on 74 crystals, none a known magnet or with a U, 83 quadrupole couplings lay typically 10% from the measured ones, but small ones can be far off, and in four salts with nearly degenerate d orbitals Fe's Mössbauer splittings were mostly 1.6 to 3 times too large."}, "notes": ["The gradients are for atoms at rest. Vzz is the tensor's principal value of largest size. A coupling is the size of eQVzz/h, for the isotope's tabulated quadrupole moment Q (Stone, IAEA, INDC(NDS)-0833, 2021).", "Spin–orbit coupling is left out, which can move the gradients at and beside Pu and Sb. In our tests it moved some heavy elements' by next to nothing, and Bi's in Bi₂Se₃ by over half.", "The gradients are those of the magnetic state, whose order, uneven filling of the orbitals or slight distortion can give a site a gradient or an asymmetry that the structure's symmetry forbids. Where it makes a site's atoms differ, the largest is given. An NQR line leaves out the hyperfine field of that order, which would split it.", "The remaining notes are on the crystal's structure and ground state.", "A partly filled 5f shell has several states in r²SCAN, and a calculation can end in one that is up to 0.1 eV per atom above the lowest, with another gap and another ranking of the magnetic orders. In our tests, r²SCAN's volumes for metals with moments on plutonium ran from 6% too small to 10% too large. An order of the 5f electrons can distort a crystal far more here than it really does: in our tests it strained a cubic one by 3.5%.", "The ground state's moments on plutonium are the spins alone, without the orbital moments that spin–orbit coupling brings. The real moments on plutonium, and their order, may be quite different, and in many such metals they vanish.", "DFT can miss strong correlation in the 5f bands of plutonium, so the real states at the Fermi level may be quite different.", "r²SCAN+rVV10 can give a metal moments that are too large, or that the real one lacks, and can choose the wrong order."], "caution": "The crystal's structure or ground state is in some doubt; see the notes after the results.", "structure": {"cell": {"a": 3.708, "c": 3.941}, "sites": [["Pu", "1a", 0, 0, 0], ["Sb", "1d", 0.5, 0.5, 0.5]], "relaxed_in": "r²SCAN+rVV10", "starting_structure": "a calculated one from the Materials Project"}, "values": {"sites": {"Pu": {"Vzz_1e21_V_per_m2": null}, "Sb": {"Vzz_1e21_V_per_m2": -7.16, "asymmetry": 0.0, "Vzz_axis": "along c", "isotope": "121Sb", "quadrupole_coupling_size_MHz": 94.1, "highest_NQR_line_MHz": 28.2}}}, "ground_state": {"method": "r²SCAN+rVV10", "program": "dft", "energy_above_hull_meV_per_atom": 95, "magnetic_order": "antiferromagnetic"}, "notes_on_the_results": {"notes": ["In 10²¹ V/m², Vzz comes out as +21.5 (asymmetry 0.00) at Pu. That isn't given as a value, since the f shell may be partly filled, and this calculation can't be relied on for which of its orbitals are filled.", "By Löwdin's projections, Sb's p orbital along the axis of Vzz holds 1.16 electrons, and the two across it 1.11 each on average. These counts move charge from anions to cations, so they compare only between sites with like neighbours, and to about 0.03 electron. In our tests an imbalance of under 0.2 electron followed the gradient poorly.", "The remaining notes are on the crystal's structure and ground state.", "The crystal's relaxation began in space group Pm-3m with 2 atoms in the primitive cell, and didn't keep that symmetry.", "The crystal lies 95 meV per atom above another structure of this formula, a measured one (COD 1537951) in space group Fm-3m.", "Spin–orbit coupling takes the ground state's density of states at the Fermi level from 0.78 to 1.49 per eV per atom. So large a change may come from a sharp peak, and is then unreliable."]}, "run_times": {"this_property": ["r²SCAN+rVV10 single point with electric field gradients, 2 runs (4 atoms, spin-polarised): 41 s (3,584 k-points) and 72 s (8,820 k-points) on 16 vCPUs (AMD EPYC).", "r²SCAN+rVV10 single point (4 atoms, 1,960 k-points, spin-polarised): 26 s on 16 vCPUs (AMD EPYC).", "Together these used 37 vCPU-minutes."]}}